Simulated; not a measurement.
{"formula": "Li2B4O7", "space_group": "I4_1cd", "property": "the elastic constants, and the bulk, shear and Young's moduli, in a hybrid", "method": {"name": "small strains in a hybrid, starting from the crystal as relaxed in r²SCANh", "program": "dft", "run_in": "r²SCANh", "as_run": ["The DFT code strained the relaxed crystal in r²SCANh. Its stresses are corrected for a coarse k-mesh by runs of r²SCAN."], "by_quantity": ["bulk modulus: r²SCANh, Hill's mean"], "in_general": "The crystal is strained slightly along each independent direction, in the hybrid that relaxed it and its own magnetic order. Each cell's atoms are relaxed on a coarse k-mesh, and r²SCAN's change of stress on a fine one corrects for that, except in a magnetic or correlated insulator, or where a strain nearly closes r²SCAN's gap. The moduli are Hill's means at 0 K. The DFT code relaxes the crystal and each strained cell's atoms, and gives the stresses. Our own scripts combine them and fit the constants."}, "notes": ["The DFT code strained the relaxed crystal in r²SCANh. Its stresses are corrected for a coarse k-mesh by runs of r²SCAN."], "values": {"bulk_modulus_in_GPa": 42, "shear_modulus_in_GPa": 46, "Young's_modulus_in_GPa": 102}, "structure": {"cell": {"a": 9.424, "c": 10.464}, "sites": [["Li", "16b", 0.1578, 0.1734, 0], ["B", "16b", 0.0518, 0.1128, 0.7417], ["B", "16b", 0.085, 0.3317, 0.61], ["O", "8a", 0, 0, 0.1624], ["O", "16b", 0.0582, 0.344, 0.0896], ["O", "16b", 0.0692, 0.1776, 0.314], ["O", "16b", 0.1357, 0.2194, 0.6761]], "relaxed_in": "r²SCANh", "starting_structure": "a measured one from the Crystallography Open Database"}, "notes_on_the_results": {"notes": ["Elastic constants in GPa (atoms relaxed under strains of about 1%, x along a and y in the plane of a and b): C₁₁ = 134, C₁₂ = −1.7, C₁₃ = 25.0, C₃₃ = 44.3, C₄₄ = 58.5, C₆₆ = 59.0.", "A polycrystal, by Hill's mean: bulk modulus 41.8 GPa, shear modulus 46.4 GPa, Young's modulus 102 GPa, Poisson's ratio 0.09.", "Held at the hybrid's lattice and not its own, and with its atoms relaxed, r²SCAN gives a bulk modulus of 41.9 GPa and a shear modulus of 46.0 GPa."]}, "run_times": {"this_calculation": ["r²SCAN relaxation in a fixed cell for the elastic constants, 5 runs (52 atoms, 45 k-points): from 27 s to 52 s (both of those: 5 steps) on 16 vCPUs, summing to 2.9 min.", "r²SCANh relaxation in a fixed cell for the elastic constants, 4 runs (52 atoms, 2×2×2 k-mesh, 3 steps): 19 to 25 s each on 16 vCPUs, summing to 87 s.", "r²SCAN single point for the elastic constants, 4 runs (52 atoms, 2×2×2 k-mesh): 9 to 10 s each on 4 vCPUs (AMD EPYC), summing to 38 s.", "r²SCAN single point for the elastic constants, 4 runs (52 atoms, 45 k-points): 11 to 27 s each on 16 vCPUs, summing to 67 s.", "Together these used 90 vCPU-minutes."]}}